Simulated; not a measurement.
{"formula": "VInSn4", "space_group": "P4/mcc", "property": "relaxed structure and formation energy", "method": {"name": "r²SCAN", "program": "dft", "known_error": "On magnetic metals in our tests, it missed measured formation enthalpies by 0.08 eV per atom and volumes by 2% on average. Its competing phases and elements may have used any of our builds. Put on one zero, their energies agreed within 0.13 meV per atom in nine of ten, but about one magnetic run in fifty ended in another state."}, "notes": ["A learned potential took the relaxation's first steps, and DFT finished it. No distortion of lower symmetry was looked for, except any that an order of spins or orbitals brings, so the crystal may be unstable against one.", "The values with spin–orbit coupling rest on a further run, with no atom moved and the spins started along c. All the others leave it out.", "The hull is built from a list of measured and predicted phases of these elements, in the same method. Most of those were relaxed by a learned potential and then loosely by DFT, which in a few left the potential's cell as it was.", "In our tests the cohesive energies of 22 transition metals missed by 0.4 eV per atom on average, and a compound carries its elements' errors in proportion.", "The states at the Fermi level are averaged over about 0.1 eV.", "The formation energy is relative to bcc V, tetragonal In and grey Sn.", "Our list of phases has no other structure of this formula, so none was compared.", "r²SCAN puts grey tin, the reference for Sn, about 0.1 eV per atom too far below white tin, the metal (against the real difference in Mehl et al., arXiv:2010.07168). So a metal's formation energy can be about 0.1 eV too high for each Sn atom, as our fit to measured intermetallics also finds, with a wide scatter. That changes its energy above the hull only where elemental Sn is a competing phase.", "r²SCAN can give a metal moments that are too large, or that the real one lacks, and can choose the wrong order."], "structure": {"cell": {"a": 7.062, "c": 5.849}, "sites": [["V", "2a", 0, 0, 0.25], ["In", "2c", 0.5, 0.5, 0.25], ["Sn", "8m", 0.1137, 0.3232, 0]], "relaxed_in": "r²SCAN", "before_relaxation": {"source": "a calculated one from the Alexandria database", "space_group": "P4/mcc", "cell": {"a": 7.053, "c": 5.847}, "sites": [["V", "2a", 0, 0, 0.25], ["In", "2c", 0.5, 0.5, 0.25], ["Sn", "8m", 0.1154, 0.3211, 0]]}}, "values": {"formation_energy_eV_per_atom": 0.063, "energy_above_hull_meV_per_atom": 114, "cohesive_energy_eV_per_atom": 3.29, "band_gap_eV": 0.0, "states_at_fermi_level_per_eV_per_atom": 0.43, "unenhanced_sommerfeld_coefficient_mJ_per_K2_per_mol_of_atoms": 1.01, "density_g_per_cm3": 7.29, "volume_Å3_per_atom": 24.31, "magnetic_order": "antiferromagnetic", "kind_of_order_is_decided_in_this_method": true, "net_moment_μB_per_formula_unit": 0.0, "formation_energy_with_spin_orbit_eV_per_atom": 0.066, "band_gap_with_spin_orbit_eV": 0.0, "states_at_fermi_level_with_spin_orbit_per_eV_per_atom": 0.43, "dimensions_of_bonding": 3, "is_polar": false, "nearest_neighbours_Å": {"V–Sn": 2.83, "In–In": 2.92}, "neighbours": {"V": "8 Sn at 2.83 Å and 2 V at 2.92 Å", "In": "2 In at 2.92 Å (180° apart) and 8 Sn at 3.34 Å", "Sn": "2 V at 2.83 Å, 7 Sn (1 at 2.97 and 6 at 3.34 to 3.60 Å) and 2 In at 3.34 Å"}, "lowest_mixture_of_other_formulas": [{"formula": "Sn", "share_of_atoms": 0.617}, {"formula": "V2In5", "space_group": "P4/mbm", "share_of_atoms": 0.233, "formation_energy_eV_per_atom": -0.106, "structure_is_by_analogy": true}, {"formula": "V2Sn", "space_group": "I4/mmm", "share_of_atoms": 0.15, "formation_energy_eV_per_atom": -0.17, "structure_is_from": "OQMD"}], "energy_above_that_mixture_meV_per_atom": 114}, "run_times": {"relaxation_and_ground_state": ["The learned potential PET-OMat, first guess at the structure, which DFT may not use (12 atoms): 9 s on 4 vCPUs (AMD EPYC).", "r²SCAN single point, 10 runs (12 atoms): from 15 s (36 k-points, spin-polarised) to 69 s (192 k-points, spin-polarised, light settings) on 4 vCPUs (Intel Xeon), summing to 7.4 min.", "r²SCAN single point, 7 runs (24 atoms, spin-polarised, light settings): from 14 s (80 k-points) to 31 s (100 k-points) on 16 vCPUs, summing to 2.5 min.", "r²SCAN relaxation, 10 runs (12 atoms, spin-polarised): from 18 s (128 k-points, 6 steps) to 35 s (300 k-points, 4 steps) on 16 vCPUs (AMD EPYC), summing to 4.1 min.", "r²SCAN single point with band energies (12 atoms, 300 k-points, bands at 98 k-points, spin-polarised): 35 s on 16 vCPUs (AMD EPYC).", "r²SCAN single point with density of states (12 atoms, 64 k-points, 512-point k-mesh for the density of states, spin-polarised): 20 s on 16 vCPUs (AMD EPYC).", "r²SCAN+SOC single point with density of states (12 atoms, 64 k-points, 512-point k-mesh for the density of states): 64 s on 16 vCPUs (AMD EPYC).", "Together these used 2.8 vCPU-hours."]}}